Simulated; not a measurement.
{"formula": "BaAg7F12", "space_group": "Im-3", "property": "band gap", "method": {"name": "HSE06, without phonons or spin–orbit coupling", "program": "The DFT code, with its own PAW data", "known_error": "We have no test on such magnets, and in our tests on 44 magnetic insulators of 3d metals HSE06 missed the measured gap by 0.7 eV on average."}, "notes": ["The remaining notes are on the crystal's structure and ground state.", "Without a U, r²SCAN can turn an insulating oxide or halide with moments into a metal.", "r²SCAN can give a metal moments that are too large, or that the real one lacks, and can choose the wrong order."], "caution": "The crystal's structure or ground state is in some doubt; see the notes after the results.", "structure": {"cell": {"a": 8.509}, "sites": [["Ag", "6b", 0, 0.5, 0.5], ["Ag", "8c", 0.25, 0.25, 0.25], ["Ba", "2a", 0, 0, 0], ["F", "24g", 0, 0.1708, 0.2899]], "relaxed_in": "r²SCAN", "starting_structure": "a calculated one from the Open Quantum Materials Database"}, "values": {"band_gap_eV": 0.39, "gap_type": null, "least_direct_gap_eV": null, "sizes_of_the_largest_moments_within_atomic_spheres_μB": {"Ag": 0.52, "F": 0.12}}, "ground_state": {"method": "r²SCAN", "program": "dft", "energy_above_hull_meV_per_atom": 22, "band_gap_eV": 0.0, "magnetic_order": "ferromagnetic"}, "notes_on_the_results": {"notes": ["By itself the majority spin has a gap of 3.27 eV, and the minority spin one of 0.39.", "The band edges were sought over the whole zone, but the least direct gap wasn't.", "HSE06's state is the lowest that the DFT code found in a search among other orbitals, spin states and valences, in the ground state's cell and magnetic order.", "It lies 9.9 meV per atom below the state that HSE06 reaches without a search, which has no gap.", "Atoms of Ag whose moments are alike in size in r²SCAN, at about 0.39 μB, have from 0.33 to 0.52 μB in it.", "Its electrons have less symmetry than the structure, which wasn't relaxed in that state.", "A distortion would probably widen the gap.", "The search can miss a lower state, and doesn't try orders of the charges or orbitals that need a larger cell.", "The gap is from a k-mesh of 64 points, and changes by under 1% on one of 216.", "The remaining notes are on the crystal's structure and ground state.", "The Ag ions lie on a symmetry axis and, by a rough count from the net moment, may have their d level partly filled. Uniform strains that split it led to no clearly lower state, but no run started from a Jahn–Teller distortion that alternates from ion to ion. So r²SCAN could have missed a gap that needs such a distortion, or an order of the orbitals or charges.", "The ground state's Fermi level lies about 0.6 eV below a gap of about 1.2 eV, with 3 holes between them for every 20 atoms."]}, "run_times": {"this_property": ["HSE06 single point (20 atoms, 4×4×4 k-mesh, spin-polarised): 63 s on 16 vCPUs (Intel Xeon).", "HSE06 search for a lower state of the electrons (20 atoms, 4×4×4 k-mesh, spin-polarised): 12 min on 16 vCPUs (Intel Xeon).", "HSE06 single point with a search for the band edges (20 atoms, 4×4×4 k-mesh, spin-polarised): 73 s on 16 vCPUs (Intel Xeon).", "HSE06 single point with a search for the band edges, on a denser k-mesh (20 atoms, 6×6×6 k-mesh, spin-polarised): 5.3 min on 16 vCPUs (Intel Xeon).", "Together these used 5.1 vCPU-hours."]}}